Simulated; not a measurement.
{"series": "The resistance of the Σ39 (111) twist boundary in cubic conductors", "what_changes": "the conductor, and with it any crystal structure and the boundary's lowest form, such as which element lies on its plane", "about": "These values are gathered from the members' own records, and the series may have further members that aren't given here. A pair of members is compared in the methods that have both. The methods disagree on it if two put it in opposite orders, each by more than any stated margin, and it's otherwise too close to tell if one is within that margin. Signs are counted likewise. A percentage is null where the mean size is within the margin. Agreement between methods doesn't show that they're right.", "quantities": [{"quantity": "the specific resistance at 300 K, in fΩ m²", "methods_and_checks": [{"for": ["Cu (fcc)", "Al (fcc)", "Rh (fcc)"], "about": "Landauer transmission from plane-wave DFT, in r²SCAN, PBEsol and LAK (the meta-GGA of Lebeda, Aschebrock and Kümmel), across one flat, ordered boundary that r²SCAN relaxed from potentials' proposals. The resistance leaves out the perfect crystals' ballistic one. This method missed its lab check. As a share of what measured polycrystals show for each boundary crossed, which is itself uncertain by up to twofold, the median resistance of clean coincidence boundaries was about 90% in Al, 20% in Cu and 20% in Ni. Against less certain measurements it was about 50% in Au and 80% in Mo. Aluminium's coherent twin resisted 9 times as much as in its one measurement, in each of two programs. Earlier studies by this method missed too, as real boundaries in bulk metals resisted more than the calculated ones."}, {"for": ["Ir (fcc)"], "about": "Landauer transmission from plane-wave DFT, in r²SCAN, PBEsol, LAK (the meta-GGA of Lebeda, Aschebrock and Kümmel) and PBEsol+SOC (with spin–orbit coupling), across one flat, ordered boundary that r²SCAN relaxed from potentials' proposals. The resistance leaves out the perfect crystals' ballistic one. This method missed its lab check. As a share of what measured polycrystals show for each boundary crossed, which is itself uncertain by up to twofold, the median resistance of clean coincidence boundaries was about 90% in Al, 20% in Cu and 20% in Ni. Against less certain measurements it was about 50% in Au and 80% in Mo. Aluminium's coherent twin resisted 9 times as much as in its one measurement, in each of two programs. Earlier studies by this method missed too, as real boundaries in bulk metals resisted more than the calculated ones."}], "members": [{"member": "Cu (fcc)", "r²SCAN": 0.115, "PBEsol": 0.117, "LAK": 0.116}, {"member": "Al (fcc)", "r²SCAN": 0.293, "PBEsol": 0.246, "LAK": 0.309}, {"member": "Ir (fcc)", "r²SCAN": 0.422, "PBEsol": 0.412, "LAK": 0.443, "PBEsol+SOC": 0.46}, {"member": "Rh (fcc)", "r²SCAN": 0.293, "PBEsol": 0.297, "LAK": 0.289}], "agreement": {"margin": 0.02, "all methods": {"on_each_member's_sign": {"agree": 4, "disagree": 0}, "on_each_pair's_order": {"agree": 5, "disagree": 0, "too_close_to_tell": 1}}, "PBEsol against r²SCAN": {"on_each_member's_sign": {"agree": 4, "disagree": 0}, "on_each_pair's_order": {"agree": 5, "disagree": 0, "too_close_to_tell": 1}, "mean_difference": -0.0127, "mean_absolute_difference_as_percent_of_the_mean_size": 5.6, "mean_absolute_difference_in_changes_between_members_as_percent_of_their_mean_size": 17.9}, "LAK against r²SCAN": {"on_each_member's_sign": {"agree": 4, "disagree": 0}, "on_each_pair's_order": {"agree": 5, "disagree": 0, "too_close_to_tell": 1}, "mean_difference": 0.0085, "mean_absolute_difference_as_percent_of_the_mean_size": 3.7, "mean_absolute_difference_in_changes_between_members_as_percent_of_their_mean_size": 9.8}}}]}